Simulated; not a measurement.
{"formula": "NiAuTe2", "space_group": "R-3m", "property": "band gap", "method": {"name": "HSE06, without phonons or spin–orbit coupling", "program": "dft", "known_error": "In our tests HSE06 left no gap in two magnets that are measured to have one of about 1 eV or more."}, "notes": ["The calculation keeps the crystal's symmetry, so it could miss a gap that needs orbitals or charges to order, or atoms to pair.", "The remaining notes are on the crystal's structure and ground state.", "r²SCAN+rVV10 can give a metal moments that are too large, or that the real one lacks, and can choose the wrong order."], "values": {"band_gap_eV": 0.0, "sizes_of_the_largest_moments_within_atomic_spheres_μB": {"Ni": 1.05}}, "structure": {"cell": {"a": 3.788, "c": 23.794}, "sites": [["Ni", "3a", 0, 0, 0], ["Au", "3b", 0, 0, 0.5], ["Te", "6c", 0, 0, 0.3915]], "relaxed_in": "r²SCAN+rVV10", "starting_structure": "a calculated one from the Alexandria database"}, "ground_state": {"method": "r²SCAN+rVV10", "program": "dft", "energy_above_hull_meV_per_atom": 123, "band_gap_eV": 0.0, "band_gap_with_spin_orbit_eV": 0.0, "magnetic_order": "antiferromagnetic"}, "run_times": {"this_property": ["HSE06 single point with band energies, 2 runs (8 atoms, 100 k-points, bands at 4 k-points, spin-polarised): 72 s to 2.6 min each on 16 vCPUs (Intel Xeon).", "PBEsol+U single point, 6 runs (8 atoms, 16 k-points, spin-polarised): 5 to 8 s each on 4 vCPUs (AMD EPYC), summing to 40 s.", "PBEsol+U search for the lowest filling of the orbitals (8 atoms, 16 k-points, spin-polarised, light settings): 11 s on 4 vCPUs (AMD EPYC).", "Together these used 64 vCPU-minutes."]}}